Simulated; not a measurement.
{"formula": "Ba2GeSi3", "space_group": "Fmmm", "property": "orbital make-up of the electronic states", "method": {"name": "r²SCAN, with Löwdin's projections of the states", "program": "our DFT code", "known_error": "In our tests on 61 crystals, our DFT code and VASP agreed within 0.05 eV on a centre and 1 point on a share nine times in ten, but another choice of orbitals often changes a share by 10 to 60% of itself, and typically moves a centre by 0.1 eV, or by 0.3 for an early metal's d and 0.7 for a metal's p."}, "notes": ["Our DFT code projects the states on free atoms' orbitals, made orthogonal by Löwdin's method, and our own script averages over energy, so counts and shares are approximate.", "A shell's centre is the mean energy of the middle 80% of its filled states, over all its element's atoms, and its marks are the means around their 10% and 90% points. Its count includes its share of the bonds, so a formally empty shell has one too.", "Energies are from the Fermi level, and states are counted down to −17 eV. A shell may have gaps between its marks, so its centre is a mean and needn't be a level. Weight in a distant band can pull a mark far out, and the centre too.", "Densities of states are of both spins, and are converged to about 5%, except beside narrow peaks and in dips. Those at the Fermi level are averaged over about 0.1 eV, so beside a steep edge they take in its tail.", "The rest of the states lies in shells that aren't named, such as most elements' outer s, or in no orbital, as between the atoms. Most metals' empty p shells aren't projected on, so their neighbours' counts and shares take in part of that weight.", "The empty d shell of Ba is projected on for the shares, and not for the counts.", "The d shell of Ba is wide enough to take in part of the neighbours' states, so its weight at the Fermi level can be too high.", "These states are calculated without spin–orbit coupling, which would split Ba 5p."], "structure": {"cell": {"a": 8.762, "b": 10.07, "c": 14.302}, "sites": [["Ba", "8f", 0.25, 0.25, 0.25], ["Ba", "8h", 0, 0.2485, 0], ["Ge", "8i", 0, 0, 0.165], ["Si", "8i", 0, 0, 0.3387], ["Si", "16n", 0.2397, 0, 0.4167]], "relaxed_in": "r²SCAN", "starting_structure": "a calculated one from the Alexandria database"}, "values": {"filled_shells": {"Ba 5p": {"electrons_per_atom": 6.0, "centre_eV": -13.69, "lower_mark_eV": -14.0, "upper_mark_eV": -12.7}, "Ge 4s": {"electrons_per_atom": 1.5, "centre_eV": -8.67, "lower_mark_eV": -11.0, "upper_mark_eV": -2.4}, "Ge 4p": {"electrons_per_atom": 3.2, "centre_eV": -3.1, "lower_mark_eV": -8.1, "upper_mark_eV": -0.7}, "Si 3p": {"electrons_per_atom": 3.2, "centre_eV": -3.4, "lower_mark_eV": -8.7, "upper_mark_eV": -0.7}}, "states_at_the_fermi_level_per_eV_per_atom": 0.51, "mean_states_per_eV_per_atom_in_ranges_from_the_fermi_level": {"−1.5 to 0 eV": 0.44, "−0.3 to 0 eV": 0.51, "0 to 0.3 eV": 0.47, "0 to 1.5 eV": 0.45}, "shares_at_the_fermi_level_percent": {"Si 3p": 34, "Ba 5d": 28, "Ge 4p": 11, "Ge 4s": 5, "the rest": 21}, "states_at_the_fermi_level_per_eV_per_atom_of_its_element": {"Ba 5d": 0.43, "Ge 4s": 0.17, "Ge 4p": 0.34, "Si 3p": 0.35}}, "ground_state": {"method": "r²SCAN", "program": "our DFT code", "energy_above_hull_meV_per_atom": 81, "magnetic_order": "none"}, "notes_on_the_results": {"notes": ["Within 1.5 eV of the Fermi level the density of states, per eV and atom and averaged over about 0.1 eV, is highest (0.54) at −0.10 eV. Within 1.5 eV of the Fermi level it is lowest (0.17) at the lower end of that range."]}, "run_times": {"this_property": ["Our DFT code, r²SCAN single point with density of states, 2 runs (12 atoms, 6×6×6 k-mesh, 11×11×11 k-mesh for the density of states): 30 to 35 s each on 16 vCPUs (AMD EPYC).", "Of these, the runs added for the analysis of the shells (methods run: r²SCAN) used 8.0 vCPU-minutes.", "Of these, the runs added for the analysis of the Fermi level (methods run: r²SCAN) used 9.3 vCPU-minutes.", "A calculation may also rest on runs that weren't added for it."]}}